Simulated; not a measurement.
{"formula": "C16H20N2O8", "space_group": "P-1", "property": "electric field gradients and quadrupole couplings", "method": {"name": "r²SCAN+rVV10", "program": "dft", "known_error": "In our tests on 74 crystals, 83 quadrupole couplings of various elements lay typically 10% from the measured ones, and within 25% four times in five, though small ones can be far off."}, "notes": ["The gradients are for atoms at rest. Vzz is the tensor's principal value of largest size. A coupling is the size of eQVzz/h, for the isotope's tabulated quadrupole moment Q (Stone, IAEA, INDC(NDS)-0833, 2021). A site's number counts its element's sites in the structure's order.", "Our tests had no ²H, and no ¹⁴N in a molecule. Where water or a CH₃, NH₃ or NH₄ group turns, a measured coupling is an average, and can be far smaller.", "The remaining notes are on the crystal's structure and ground state.", "In a crystal of molecules, the gap in r²SCAN+rVV10 was typically 35 to 45% narrower than by G₀W₀ in our tests."], "caution": "Some of these results are doubtful; see the notes after them.", "values": {"sites": {"C1": {"Vzz_1e21_V_per_m2": 1.96, "asymmetry": 0.39}, "C2": {"Vzz_1e21_V_per_m2": 1.87, "asymmetry": 0.12}, "C3": {"Vzz_1e21_V_per_m2": 1.61, "asymmetry": 0.37}, "C4": {"Vzz_1e21_V_per_m2": 3.46, "asymmetry": 0.3}, "C5": {"Vzz_1e21_V_per_m2": -2.92, "asymmetry": 0.37}, "C6": {"Vzz_1e21_V_per_m2": 5.01, "asymmetry": 0.06}, "C7": {"Vzz_1e21_V_per_m2": -2.95, "asymmetry": 0.62}, "C8": {"Vzz_1e21_V_per_m2": -2.79, "asymmetry": 0.67}, "H1": {"Vzz_1e21_V_per_m2": 2.84, "asymmetry": 0.09, "isotope": "2H", "quadrupole_coupling_size_MHz": 0.196, "highest_NQR_line_MHz": 0.152}, "H2": {"Vzz_1e21_V_per_m2": 3.99, "asymmetry": 0.13, "isotope": "2H", "quadrupole_coupling_size_MHz": 0.275, "highest_NQR_line_MHz": 0.215}, "H3": {"Vzz_1e21_V_per_m2": 2.99, "asymmetry": 0.13, "isotope": "2H", "quadrupole_coupling_size_MHz": 0.207, "highest_NQR_line_MHz": 0.162}, "H4": {"Vzz_1e21_V_per_m2": 2.9, "asymmetry": 0.11, "isotope": "2H", "quadrupole_coupling_size_MHz": 0.201, "highest_NQR_line_MHz": 0.156}, "H5": {"Vzz_1e21_V_per_m2": 2.51, "asymmetry": 0.18, "isotope": "2H", "quadrupole_coupling_size_MHz": 0.174, "highest_NQR_line_MHz": 0.138}, "H6": {"Vzz_1e21_V_per_m2": 2.77, "asymmetry": 0.11, "isotope": "2H", "quadrupole_coupling_size_MHz": 0.192, "highest_NQR_line_MHz": 0.149}, "H7": {"Vzz_1e21_V_per_m2": 3.73, "asymmetry": 0.13, "isotope": "2H", "quadrupole_coupling_size_MHz": 0.258, "highest_NQR_line_MHz": 0.202}, "H8": {"Vzz_1e21_V_per_m2": 2.71, "asymmetry": 0.08, "isotope": "2H", "quadrupole_coupling_size_MHz": 0.187, "highest_NQR_line_MHz": 0.144}, "H9": {"Vzz_1e21_V_per_m2": 2.64, "asymmetry": 0.08, "isotope": "2H", "quadrupole_coupling_size_MHz": 0.183, "highest_NQR_line_MHz": 0.141}, "H10": {"Vzz_1e21_V_per_m2": 2.71, "asymmetry": 0.09, "isotope": "2H", "quadrupole_coupling_size_MHz": 0.187, "highest_NQR_line_MHz": 0.145}, "O1": {"Vzz_1e21_V_per_m2": -13.9, "asymmetry": 0.72, "isotope": "17O", "quadrupole_coupling_size_MHz": 8.6, "highest_NQR_line_MHz": 2.39}, "O2": {"Vzz_1e21_V_per_m2": 15.2, "asymmetry": 0.76, "isotope": "17O", "quadrupole_coupling_size_MHz": 9.39, "highest_NQR_line_MHz": 2.58}, "O3": {"Vzz_1e21_V_per_m2": 17.0, "asymmetry": 0.87, "isotope": "17O", "quadrupole_coupling_size_MHz": 10.5, "highest_NQR_line_MHz": 2.84}, "O4": {"Vzz_1e21_V_per_m2": 14.9, "asymmetry": 0.68, "isotope": "17O", "quadrupole_coupling_size_MHz": 9.21, "highest_NQR_line_MHz": 2.57}, "N": {"Vzz_1e21_V_per_m2": -8.49, "asymmetry": 0.47, "Vzz_axis": "at 40° to its shortest bond (to C)", "isotope": "14N", "quadrupole_coupling_size_MHz": 4.2, "highest_NQR_line_MHz": 3.64}}}, "structure": {"cell": {"a": 4.736, "b": 8.569, "c": 10.348, "alpha": 103.1, "beta": 101, "gamma": 102.34}, "sites": [["C", "2i", 0.0036, 0.1938, 0.3453], ["C", "2i", 0.0474, 0.9765, 0.6662], ["C", "2i", 0.206, 0.7486, 0.7331], ["C", "2i", 0.2801, 0.3021, 0.436], ["C", "2i", 0.3056, 0.0888, 0.7541], ["C", "2i", 0.3778, 0.353, 0.1015], ["C", "2i", 0.4633, 0.861, 0.8207], ["C", "2i", 0.4829, 0.9686, 0.1695], ["H", "2i", 0.1157, 0.9776, 0.3922], ["H", "2i", 0.1031, 0.9081, 0.0397], ["H", "2i", 0.1736, 0.5916, 0.3735], ["H", "2i", 0.1644, 0.6177, 0.7258], ["H", "2i", 0.1877, 0.287, 0.7311], ["H", "2i", 0.1881, 0.3642, 0.0301], ["H", "2i", 0.2643, 0.6855, 0.2694], ["H", "2i", 0.3966, 0.4274, 0.2048], ["H", "2i", 0.4305, 0.2426, 0.4882], ["H", "2i", 0.418, 0.608, 0.9306], ["O", "2i", 0.1098, 0.664, 0.3181], ["O", "2i", 0.2341, 0.8548, 0.087], ["O", "2i", 0.3207, 0.1802, 0.0969], ["O", "2i", 0.3696, 0.2552, 0.7715], ["N", "2i", 0.3597, 0.4618, 0.4562]], "relaxed_in": "r²SCAN+rVV10", "starting_structure": "a measured one from the Crystallography Open Database"}, "ground_state": {"method": "r²SCAN+rVV10", "program": "dft", "energy_above_hull_meV_per_atom": 235, "magnetic_order": "none"}, "notes_on_the_results": {"notes": ["By Löwdin's projections, N's p orbital along the axis of Vzz holds 1.51 electrons, and the two across it 1.13 each on average. These counts move charge from anions to cations, so they compare only between sites with like neighbours, and to about 0.03 electron. In our tests such counts followed large changes of a gradient, but not always those of about 10%.", "Where the asymmetry is near 1, Vzz's sign and axis say little.", "The remaining notes are on the crystal's structure and ground state.", "Its volume ends 6% smaller than in the measured structure from which it began. The calculation leaves out thermal and zero-point expansion."]}, "run_times": {"this_property": ["r²SCAN+rVV10 single point with electric field gradients (46 atoms, 120 k-points): 19 s on 16 vCPUs (AMD EPYC).", "r²SCAN+rVV10 single point (46 atoms, 120 k-points): 28 s on 16 vCPUs (AMD EPYC).", "Together these used 13 vCPU-minutes."]}}